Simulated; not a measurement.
{"property": "capture of carriers at a defect's level", "host": "α-quartz SiO₂", "formula": "SiO2", "space_group": "P3_221", "defect": "As on a site of Si next to Hf on a site of Si", "symbol": "As_Si–Hf_Si", "level": "(+1/0)", "series": ["Capture at the levels of As_Si–Hf_Si in α-quartz SiO₂", "Capture at the (+1/0) level of As_Si in α-quartz SiO₂, alone and with a neighbouring defect", "Capture at the (+1/0) level of Hf_Si in α-quartz SiO₂, alone and with a neighbouring defect"], "method": "Every value is calculated by DFT, and not measured, in our plane-wave PAW DFT code. Each is under its method's name: the screened hybrid HSE06; DD-r²SCAN, which is r²SCAN with a share of 1/ε∞ = 0.417 of unscreened exact exchange; the middle-range hybrid HISS; or plain r²SCAN, whose gap is too narrow. The cell has 144 sites, on r²SCAN's lattice, with one mean-value k-point and smooth cutoffs centred on 510 eV (HSE06 and HISS) and 540 eV (DD-r²SCAN and r²SCAN). Each charge's start came from a search of many sites, shapes and spins in r²SCAN and HSE06, on an earlier build. HSE06 relaxed those starts. To find two states that a downhill path joins, one charge's structure is then given the other charge and relaxed. Each method relaxed both states at those spins, and followed each along the line through the minima, with closed shells kept unpolarised. Lower electronic states were searched for at both minima's structures, and not at the other points. The points take a looser SCF tolerance than the default, which moved a test's energy by under 0.2 meV. Where the carrier leaves its orbital on the defect, the difference of the two curves is extended as a straight line. Levels have Kumagai and Oba's correction (Phys. Rev. B 89, 195205), and count from that method's own band edges. The ions beyond the cell are added, as a second vibration that a point charge displaces, to the relaxation energies, Huang–Rhys factors, light, barriers and cross-sections. Cross-sections follow Alkauskas, Yan and Van de Walle (Phys. Rev. B 90, 075202), on each method's anharmonic curves. All take HSE06's electron–phonon coupling with the bands within 26 meV of the edge, uncorrected for the cell's charge, and a point charge's Sommerfeld factor at HSE06's harmonic mean mass. That analysis is by our own code. There is no spin–orbit coupling, dispersion term, vibrational entropy or narrowing of the gap by vibrations.", "lab_check": {"result": "This kind missed most of the marks that were set before it was compared with measurements. Only its levels passed. The figures are HSE06's, mostly for Si, Ge and GaN, and no gate oxide or silicon nitride was checked.", "levels": "Passed in HSE06 and DD-r²SCAN, and missed in the other two. 55 of 57 were found, and missed by 0.13 eV on average (10% of the gap), and by up to 0.67. DD-r²SCAN's missed by 0.13, HISS's by 0.18 and r²SCAN's by 0.28. Differences within a host missed by 0.14 eV, which is 90% of their mean size, though those over 0.2 eV had the right sign in 93% of pairs. The only three in oxides (Ga₂O₃ and ZnO) were all about 0.4 eV too shallow (34 to 71% of their depth). HSE06's gaps of GaN and AlN are 8% too narrow, and the other hybrids' 5 to 16% too wide. Oxides' gaps may be further off.", "relaxation_energies": "Missed. 20 were too large by 0.17 eV on average (53% of the measured mean), as an offset and not a factor, and the other hybrids' were larger still. In GaN about 0.07 eV of that comes from how the measured ones are defined. Changes within a host were good to 28%, and those over 0.1 eV had the right sign in 96% of pairs. Ten phonon energies were 37% too low, largely as they leave out the ions beyond the cell.", "light": "Missed. All 16 energies were too low, by 0.45 eV on average (17%; DD-r²SCAN's missed by 12% and HISS's by 11%) and by up to 1.3 in ZnO, though changes over 0.2 eV within a host all had the right sign. Ten widths in GaN were within 11% on average, but their order was unreliable.", "cross_sections": "Missed badly. 30 of 44 got a value. The 16 that release under three times their relaxation energy were off by a median factor of 10, and by up to 10⁵. The other 14 were off by a median factor of about 6,000, and by up to 10¹⁰ or more, nearly all too low, as were all 7 at attractive centres.", "barriers": "Missed. The cross-sections' own had a value for only 11, which missed by 0.02 eV on average, or as much as their size. Of the 16 classical barriers on the curves, 8 were under 0.1 eV, and the rest were 0.12 to 2.3 eV. So a high barrier or a small cross-section here doesn't show that the real capture is slow."}, "known_error": "A random sample, of 69 levels of 25 defects, was repeated in HSE06 in a cell about twice as large, at one k-point. In gaps over 2 eV the levels moved by 0.3% of the gap on average, the relaxation energies by 1.5% of their mean and the barriers by 5% of theirs. In narrower gaps those were 1.3%, 7% and 27%, the last mostly in a few cases. Cross-sections typically moved under twofold, but at worst by over 10⁵ (in Ge). By the later, fuller set of those repeats, about one in nine distances between the minima, and one in seven Huang–Rhys factors, moved by 10% or more. Searching 26 crossings in all coordinates changed their barriers by about 20% of their mean, and lowered 5 by over 0.1 eV. In a small cell, VASP's HSE06 repeated 172 sums of the two relaxation energies to 0.3% of their mean in the wider gaps, and to 0.5% in the narrower. In one more it ended in another electronic state, and was 55% higher. A barrier that rests on an extended curve is rough. Searching 61 defects again, with three times the random moves, found a lower state at 7 of their 183 stable charges (4%).", "definitions": "Q is the mass-weighted distance along the straight line from the higher charge's minimum (x = 0) to the lower's (x = 1). A charge's relaxation energy is its energy at the other's structure above its own minimum. Its phonon energy is from the cell's curvature along Q about that minimum, and its Huang–Rhys factor counts the phonons in its relaxation. A barrier on the curves is the least classical energy at which the two states meet, with the carrier at its band's edge. Tunnelling or a crossing off the line can make a real activation energy far lower, and a repulsive centre's field adds to it. Marcus's is (released − λ)²/4λ, for the mean relaxation energy λ, where the two are within twofold. A capture is inverted if it releases more than the final charge's relaxation energy. Light's energies are vertical ones, between the level and that band's edge. They're given where they lie in the gap and both charges keep the carrier on the defect, and don't show that it glows. A width is at half height, for a Gaussian. It takes one vibration along the line for all those in the cell, and so is narrower than they would give wherever soft and stiff ones both take part. A cross-section is for direct capture by many phonons alone, into one final structure, and is the coefficient over √(3kT/m), with the density-of-states mass. It leaves out capture through excited or hydrogen-like states, other vibrations, Auger capture and light, so a real one can be far larger. The carrier is taken to be in its band, though many oxides trap holes by themselves. A host's atom between the sites, with an empty site beside it, has sometimes just swung aside by about 1 Å, with its bonds whole. A small v is a vacancy.", "notes_with_values_in_HSE06_unless_they_name_another_method": ["Some of these results are doubtful; see the notes after them."], "band_gap_eV": {"HSE06": 7.82, "DD-r²SCAN": 10.58, "HISS": 8.97, "r²SCAN": 6.61}, "level_above_valence_band_eV": {"HSE06": 4.34, "DD-r²SCAN": 6.14, "HISS": 5.19, "r²SCAN": 3.29}, "distance_between_the_minima_u½Å": {"HSE06": 7.74, "DD-r²SCAN": 8.08, "HISS": 8.08, "r²SCAN": 7.82}, "longest_move_of_an_atom_Å": {"HSE06": 0.74, "DD-r²SCAN": 0.77, "HISS": 0.76, "r²SCAN": 0.74}, "part_of_each_relaxation_energy_from_ions_beyond_the_cell_eV": 0.33, "states": [{"charge": 1, "net_spin_μB": 0, "structure_in_HSE06": "One As lies 0.30 Å from a 4-fold site of Si, with 4 O at 1.65 to 1.67 Å. One Hf lies on a 4-fold site of Si, with 4 O at 1.90 to 1.98 Å. Those two atoms are 3.35 Å apart.", "relaxation_energy_eV": {"HSE06": 3.01, "DD-r²SCAN": 3.41, "HISS": 3.35, "r²SCAN": 2.77}, "phonon_energy_meV": {"HSE06": 22, "DD-r²SCAN": 23, "HISS": 23, "r²SCAN": 22}, "Huang_Rhys_factor": {"HSE06": 120.0, "DD-r²SCAN": 140.0, "HISS": 140.0, "r²SCAN": 110.0}}, {"charge": 0, "net_spin_μB": 1, "structure_in_HSE06": "One As lies 0.52 Å from a 4-fold site of Si, with 4 O at 1.71 to 1.86 Å. One Hf lies 0.30 Å from a 4-fold site of Si, with 5 O at 1.92 to 2.85 Å. Those two atoms are 3.25 Å apart.", "relaxation_energy_eV": {"HSE06": 2.61, "DD-r²SCAN": 3.13, "HISS": 2.98, "r²SCAN": 2.52}, "phonon_energy_meV": {"HSE06": 25, "DD-r²SCAN": 26, "HISS": 25, "r²SCAN": 24}, "Huang_Rhys_factor": {"HSE06": 93.0, "DD-r²SCAN": 110.0, "HISS": 110.0, "r²SCAN": 93.0}}], "electron_capture": {"reaction": "As_Si–Hf_Si(+1) + e⁻ → As_Si–Hf_Si(0)", "centre": "attractive", "energy_released_eV": {"HSE06": 3.48, "DD-r²SCAN": 4.44, "HISS": 3.78, "r²SCAN": 3.32}, "barrier_on_the_curves_eV": {"HSE06": "not found, as the level stops moving", "DD-r²SCAN": "not found, as the level stops moving", "HISS": "not found, as the level stops moving", "r²SCAN": "not found, as the level stops moving"}, "Marcus's_barrier_eV": {"HSE06": 0.04, "DD-r²SCAN": 0.1, "HISS": 0.03, "r²SCAN": 0.04}, "emitted_light_eV": {"HSE06": 0.87, "DD-r²SCAN": 1.31, "HISS": 0.8, "r²SCAN": 0.79}, "absorbed_light_that_frees_the_carrier_eV": {"HSE06": 6.49, "DD-r²SCAN": 7.85, "HISS": 7.13, "r²SCAN": 6.09}, "no_cross_section": "The curves give none."}, "hole_capture": {"reaction": "As_Si–Hf_Si(0) + h⁺ → As_Si–Hf_Si(+1)", "centre": "neutral", "energy_released_eV": {"HSE06": 4.34, "DD-r²SCAN": 6.14, "HISS": 5.19, "r²SCAN": 3.29}, "barrier_on_the_curves_eV": {"r²SCAN": 0.06}, "Marcus's_barrier_eV": {"HSE06": 0.21, "DD-r²SCAN": 0.63, "HISS": 0.32, "r²SCAN": 0.04}, "emitted_light_eV": {"HSE06": 1.33, "DD-r²SCAN": 2.73, "HISS": 1.84, "r²SCAN": 0.52}, "its_width_at_0_K_eV": {"HSE06": 0.64, "DD-r²SCAN": 0.68, "HISS": 0.67}, "absorbed_light_that_frees_the_carrier_eV": {"HSE06": 6.96, "DD-r²SCAN": 9.27, "HISS": 8.17, "r²SCAN": 5.81}, "direct_multiphonon_cross_section_at_300_K_cm²": {"HSE06": 6.3e-19, "DD-r²SCAN": "under 1e-24", "HISS": 5.9e-21, "r²SCAN": 1.7e-16}, "in_HSE06": {"coupling_eV_per_u½Å": 0.0017, "coupling_taken_at": "As_Si–Hf_Si(+1)", "Sommerfeld_factor_at_300_K": 1.0, "coefficient_at_300_K_cm³_per_s": 3.6e-12, "cross_section_cm²": {"150 K": 2.7e-19, "450 K": 1.5e-18}, "its_activation_energy_near_300_K_eV": 0.05}}, "agreement_between_methods": {"the_level_lies": {"in the gap's upper half": "HSE06, DD-r²SCAN and HISS", "in the gap's lower half": "r²SCAN"}, "the_electron's_capture_is": {"inverted": "HSE06, DD-r²SCAN, HISS and r²SCAN"}, "the_hole's_capture_is": {"inverted": "HSE06, DD-r²SCAN, HISS and r²SCAN"}, "range_of_λ_among_the_hybrids_as_percent_of_its_mean": 15}, "atoms_in_HSE06": {"orbital_that_takes_the_carrier": "By Löwdin's projections at x = 0.43 and one k-point, which can make like atoms differ, it has 46% on As1 (mostly s), 15% on O4 (mostly p), 14% on O2 (mostly p) and 6% on O3 (mostly p), and 1% on the half of the atoms that is furthest from the defect.", "bonds_and_near_distances_that_change_most_Å_from_+1_to_0": ["O4–Hf1 3.673 → 2.852", "O4–As1 1.668 → 1.862", "O2–As1 1.666 → 1.785", "O3–As1 1.667 → 1.743", "O1–As1 1.651 → 1.714", "O2–Si1 1.683 → 1.622"], "columns": "atom | place at x = 0, in Å from the defect's middle | move to x = 1, in Å | moments at x = 0 and 1, in μB | Bader charges likewise", "nearest_atoms": ["As1 | -0.47 1.27 0.98 | 0.10 0.24 -0.01 | 0.00 0.43 | 3.05 2.40", "Hf1 | 0.47 -1.27 -0.98 | -0.02 0.20 0.17 | 0.00 0.00 | 2.73 2.74", "O1 | -0.67 0.15 -0.22 | -0.01 0.33 -0.15 | 0.00 0.03 | -1.27 -1.28", "O2 | -0.97 2.73 0.35 | -0.57 0.03 0.10 | 0.00 0.18 | -1.40 -1.43", "O4 | 1.12 1.39 1.46 | 0.15 -0.70 -0.18 | 0.00 0.22 | -1.41 -1.43", "O5 | -0.63 -2.65 -1.69 | 0.05 0.19 0.03 | 0.00 0.00 | -1.48 -1.50", "O6 | 1.60 -0.57 -2.34 | 0.03 0.01 0.11 | 0.00 0.00 | -1.49 -1.49", "O7 | 1.61 -1.91 0.41 | -0.04 -0.05 0.07 | 0.00 0.00 | -1.49 -1.51", "Si1 | -1.92 3.14 -0.98 | -0.17 0.04 -0.04 | 0.00 0.02 | 3.34 3.33", "O8 | 1.46 -0.56 3.25 | 0.27 -0.15 0.20 | 0.00 0.00 | -1.67 -1.67"]}, "curves_in_HSE06": {"columns": "x | Q in u½Å | the cell's energy in eV above its own minimum, of As_Si–Hf_Si(+1) | of As_Si–Hf_Si(0). Brackets mark a point that the curve leaves out, as one charge's electrons are changing their state there or before it, and a dash one that wasn't obtained.", "points": ["-0.73 | -5.68 | 2.610 | 4.230", "-0.56 | -4.32 | 1.420 | 3.337", "-0.38 | -2.98 | 0.629 | 2.783", "-0.21 | -1.62 | 0.170 | 2.478", "0.00 | 0.00 | 0.000 | 2.282", "0.14 | 1.11 | 0.068 | 2.092", "0.29 | 2.21 | 0.257 | 1.746", "0.43 | 3.32 | 0.552 | 1.272", "0.57 | 4.42 | 0.947 | 0.778", "0.71 | 5.53 | 1.437 | 0.364", "0.86 | 6.64 | 2.018 | 0.094", "1.00 | 7.74 | 2.682 | 0.000", "1.18 | 9.11 | 3.593 | 0.142", "1.36 | 10.55 | 4.632 | 0.593", "1.56 | 12.09 | 5.803 | 1.384", "1.78 | 13.78 | (7.201) | 2.571"]}, "host_crystal": {"primitive_cell_Å": ["4.9192 0.0000 0.0000", "-2.4596 4.2602 0.0000", "0.0000 0.0000 5.4160"], "supercell_matrix": [[-2, 1, 0], [-2, -3, 0], [2, 1, 2]], "nearest_image_Å": 13, "means_over_directions_in_r²SCAN": {"optical_permittivity": 2.4, "static_permittivity": 4.5, "mean_longitudinal_optical_phonon_meV": 124}, "masses_of_one_band_and_valley_in_HSE06": {"electron": {"density_of_states": 0.49, "harmonic_mean": 0.49}, "hole": {"density_of_states": 4.2, "harmonic_mean": 3.0}}}, "notes_on_the_results": {"notes_with_values_in_HSE06_unless_they_name_another_method": ["As_Si–Hf_Si(0) is never the lowest charge if another defect of the same atoms counts at -1 (a negative U), by at least 0.42 eV: +1 and -1 are equal at 3.92 eV from the valence band's edge.", "In HSE06, DD-r²SCAN, HISS and r²SCAN the level stops moving along the line before it reaches the conduction band. An excited state, which an extended curve may follow, or other motions could still take it there, so this doesn't show that electrons are captured slowly.", "In HSE06, DD-r²SCAN, HISS and r²SCAN an atom moves by over 0.6 Å, so one straight vibration describes the change only roughly.", "A level that involves a strongly relaxed state can depend on the cell. "]}, "run_times": ["HSE06 relaxation and search for lower electronic states in our DFT code, 3 runs (144 atoms): 23 to 27 s each on one H100.", "HSE06 in our DFT code: both charges' relaxations, the points of both curves, and the searches for lower electronic states (144 atoms): 152 s on one H100.", "HSE06 relaxation of the perfect supercell, and band edges in the primitive cell, in our DFT code (144 atoms): 15 s on one H200.", "HSE06 electron–phonon couplings with the band edges in our DFT code (144 atoms): 130 s on one H100.", "DD-r²SCAN in our DFT code: both charges' relaxations, the points of both curves, and the searches for lower electronic states (144 atoms): 220 s on one H100.", "DD-r²SCAN relaxation of the perfect supercell, and band edges in the primitive cell, in our DFT code (144 atoms): 14 s on one H200.", "HISS in our DFT code: both charges' relaxations, the points of both curves, and the searches for lower electronic states (144 atoms): 298 s on one H100.", "HISS relaxation of the perfect supercell, and band edges in the primitive cell, in our DFT code (144 atoms): 24 s on one H200.", "r²SCAN in our DFT code: both charges' relaxations, the points of both curves, and the searches for lower electronic states (144 atoms): 749 s on 32 vCPUs (AMD EPYC 9755).", "r²SCAN relaxation of the perfect supercell, and band edges in the primitive cell, in our DFT code (144 atoms): 10 s on 32 vCPUs (AMD EPYC)."]}